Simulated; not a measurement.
{"formula": "La2Cu2Zn", "space_group": "C2/c", "property": "electric field gradients and quadrupole couplings", "method": {"name": "r²SCAN", "program": "dft", "known_error": "In our tests on 74 crystals, 83 quadrupole couplings of various elements lay typically 10% from the measured ones, and within 25% four times in five, though small ones can be far off."}, "notes": ["The gradients are for atoms at rest. Vzz is the tensor's principal value of largest size. A coupling is the size of eQVzz/h, for the isotope's tabulated quadrupole moment Q (Stone, IAEA, INDC(NDS)-0833, 2021)."], "caution": "Some of these results are doubtful; see the notes after them.", "structure": {"cell": {"a": 9.689, "b": 5.703, "c": 8.201, "beta": 103.91}, "sites": [["La", "8f", 0.148, 0.1584, 0.1464], ["Cu", "8f", 0.1372, 0.3593, 0.5016], ["Zn", "4e", 0, 0.6447, 0.25]], "relaxed_in": "r²SCAN", "starting_structure": "a calculated one from the Alexandria database"}, "values": {"sites": {"La": {"Vzz_1e21_V_per_m2": 10.2, "asymmetry": 0.35, "isotope": "139La", "quadrupole_coupling_size_MHz": 50.8, "highest_NQR_line_MHz": 10.8}, "Cu": {"Vzz_1e21_V_per_m2": 6.19, "asymmetry": 0.05, "Vzz_axis": "at 87° to its shortest bond (to Cu)", "isotope": "63Cu", "quadrupole_coupling_size_MHz": 32.9, "highest_NQR_line_MHz": 16.5}, "Zn": {"Vzz_1e21_V_per_m2": -1.69, "asymmetry": 0.18, "isotope": "67Zn", "quadrupole_coupling_size_MHz": 4.99, "highest_NQR_line_MHz": 1.49}}}, "ground_state": {"method": "r²SCAN", "program": "dft", "energy_above_hull_meV_per_atom": 43, "magnetic_order": "none"}, "notes_on_the_results": {"notes": ["Among the atoms of Cu, Vzz lies along 2 different directions.", "By Löwdin's projections, Cu's d orbitals hold 9.71 electrons, and dxy + dx²−y² − (dxz + dyz)/2 − dz² is +0.03, with z along the axis of Vzz. These counts move charge from anions to cations, so they compare only between sites with like neighbours, and to about 0.03 electron. A positive imbalance makes Vzz more positive, but uneven p orbitals, which aren't counted, often outweigh it.", "At La and Zn, a coarser mesh of k-points may change the gradient by up to a quarter, or by 0.04 × 10²¹ V/m² where it is small.", "The remaining notes are on the crystal's structure and ground state.", "Another structure of this formula, one from Alexandria in space group Immm, lies 12 meV per atom below the crystal."]}, "run_times": {"this_property": ["r²SCAN single point with electric field gradients, 2 runs (10 atoms): 47 s (968 k-points) and 89 s (1,920 k-points) on 16 vCPUs (Intel Xeon).", "r²SCAN single point (10 atoms, 405 k-points): 46 s on 16 vCPUs (Intel Xeon).", "Together these used 49 vCPU-minutes."]}}